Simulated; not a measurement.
{"formula": "Cs2TmNpSe4", "space_group": "P2/m", "property": "effective masses", "method": {"name": "r²SCAN+rVV10 without spin–orbit coupling or phonons, as the bare bands' conductivity masses, averaged over each edge's carriers at 300 K", "program": "Our DFT code and BoltzTraP2 26.3.1", "known_error": "We have no test on magnets or on f bands, whose masses depend strongly on the functional."}, "notes": ["A carrier's mass is the harmonic mean over directions.", "The distance to the next band is the least at one k-point, among the states within 0.1 eV of the edge.", "A density-of-states mass is that of one band with both spins which would hold as many carriers.", "Real 4f levels, which are left out, can lie within the gap, and then take the place of a band edge.", "The moments are held in their order, which a real crystal may have lost at 300 K. Another order, even of nearly the same energy, can halve or double a heavy mass.", "In reality an actinide's 5f bands are much changed by spin–orbit coupling and by correlation, which are left out, so the figures for any edge that is made of them are only a rough guide.", "The remaining notes are on the crystal's structure and ground state.", "Tm is calculated as trivalent, with its 4f electrons held in the core, so their moment and levels are left out. Its PAW file is pslibrary's, regenerated with an added f projector that was set by agreement with VASP.", "Tm's empty 4f level may really lie below the conduction band, and narrow the gap.", "A partly filled 5f shell has several states in r²SCAN, and a calculation can end in one that is up to 0.1 eV per atom above the lowest, with another gap and another ranking of the magnetic orders.", "The ground state's moments on neptunium are the spins alone, without the orbital moments that spin–orbit coupling brings. The real moments on neptunium, and their order, may be quite different, or they may vanish.", "r²SCAN puts the filled 5f levels of neptunium too high and the empty ones too low, so the real gap may be much wider than r²SCAN's.", "r²SCAN+rVV10 can choose the wrong magnetic order, or give one to a crystal that really has none."], "caution": "Some of these results are doubtful; see the notes after them.", "structure": {"cell": {"a": 7.36, "b": 4.24, "c": 8.673, "beta": 106.42}, "sites": [["Cs", "1a", 0, 0, 0], ["Cs", "1e", 0.5, 0.5, 0], ["Tm", "1f", 0, 0.5, 0.5], ["Np", "1g", 0.5, 0, 0.5], ["Se", "2m", 0.2193, 0, 0.6857], ["Se", "2n", 0.2606, 0.5, 0.3111]], "relaxed_in": "r²SCAN+rVV10", "starting_structure": "a calculated one from the Alexandria database"}, "values": {"electron_mass_mₑ": 0.43, "electron_masses_by_direction_mₑ": {"along b": 0.3, "at 3° from the normal to the bc plane": 0.48, "at 3° from c": 0.6}, "electron_density_of_states_mass_mₑ": 0.57, "effective_density_of_conduction_states_at_300_K_per_cm3": 1.1e+19, "conduction_bottom_at": "Γ", "distance_to_the_next_conduction_band_of_its_spin_eV": 0.0, "distance_to_the_conduction_bottom_of_the_other_spin_eV": 0.21, "hole_mass_mₑ": 0.85, "hole_masses_by_direction_mₑ": {"along b": 0.3, "at 16° from [101]": 7.6, "at 6° from [10−1]": 25}, "hole_density_of_states_mass_mₑ": 1.5, "effective_density_of_valence_states_at_300_K_per_cm3": 4.4e+19, "valence_top_at": "Γ", "distance_to_the_next_valence_band_of_its_spin_eV": 0.17, "distance_to_the_valence_top_of_the_other_spin_eV": 1.63}, "ground_state": {"method": "r²SCAN+rVV10", "program": "our DFT code", "energy_above_hull_meV_per_atom": 9, "magnetic_order_without_4f_moments": "ferromagnetic", "kind_of_order_is_decided_in_this_method": false}, "notes_on_the_results": {"notes": ["The gap of these bands, 0.58 eV, is well under HSE06's, 1.50, so a light band's mass is probably too light.", "The remaining notes are on the crystal's structure and ground state.", "The magnetic order is undecided, since the lowest states are too close to rank with confidence.", "The gap depends on the order: in r²SCAN+rVV10 and on the same k-points, another state, with opposed spins and no net moment, has a gap that is 0.13 eV wider."]}, "run_times": {"this_property": ["Our DFT code, r²SCAN+rVV10 single point with band energies, 6 runs (8 atoms, 144 k-points, spin-polarised): from 78 s (bands at 63 k-points) to 2.2 min (bands at 320 k-points) on 16 vCPUs (Intel Xeon), summing to 11 min.", "BoltzTraP2, band interpolation and Boltzmann transport (8 atoms, 6 bands, 674 irreducible k-points): 33 s on 4 vCPUs (AMD EPYC).", "Together these used 2.9 vCPU-hours."]}}